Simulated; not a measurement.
{"formula": "Hf2AuAl2", "space_group": "P4/mbm", "property": "relaxed structure and formation energy", "method": {"name": "r²SCAN", "program": "our DFT code", "known_error": "On alloys and other crystals with few anions or none in our tests, it missed measured formation enthalpies by 0.05 eV per atom and volumes by 1.5% on average. Its competing phases and elements may have used any of our builds. Put on one zero, their energies agreed within 0.13 meV per atom in nine of ten, but about one magnetic run in fifty ended in another state."}, "notes": ["A learned potential took the relaxation's first steps, and DFT finished it. No distortion of lower symmetry was looked for, except any that an order of spins or orbitals brings, so the crystal may be unstable against one.", "The values with spin–orbit coupling rest on a further run, with no atom moved. All the others leave it out. In our tests on six compounds, our DFT code and VASP differed by 0.01 eV per atom on average in the coupling's effect on the formation energy.", "The hull is built from a list of measured and predicted phases of these elements, in the same method. Most of those were relaxed by a learned potential and then loosely by DFT, which in a few left the potential's cell as it was.", "In our tests the cohesive energies of 22 transition metals missed by 0.4 eV per atom on average, and a compound carries its elements' errors in proportion.", "The states at the Fermi level are averaged over about 0.1 eV.", "The formation energy is relative to hcp Hf, fcc Au and fcc Al.", "Our list of phases has no other structure of this formula, so none was compared."], "values": {"formation_energy_eV_per_atom": -0.554, "energy_above_hull_meV_per_atom": 14, "cohesive_energy_eV_per_atom": 5.22, "band_gap_eV": 0.0, "states_at_fermi_level_per_eV_per_atom": 0.24, "unenhanced_sommerfeld_coefficient_mJ_per_K2_per_mol_of_atoms": 0.57, "density_g_per_cm3": 11.07, "volume_Å3_per_atom": 18.24, "magnetic_order": "none", "formation_energy_with_spin_orbit_eV_per_atom": -0.574, "band_gap_with_spin_orbit_eV": 0.0, "states_at_fermi_level_with_spin_orbit_per_eV_per_atom": 0.24, "dimensions_of_bonding": 3, "is_polar": false, "nearest_neighbours_Å": {"Au–Al": 2.53, "Hf–Al": 2.82}, "neighbours": {"Hf": "6 Al (2 at 2.82 and 4 at 2.91 Å), 5 Hf (1 at 3.01 and 4 at 3.46 Å) and 4 Au at 3.25 Å", "Au": "4 Al at 2.53 Å and 8 Hf at 3.25 Å [cuboctahedron]", "Al": "2 Au at 2.53 Å, 1 Al at 2.54 Å and 6 Hf (2 at 2.82 and 4 at 2.91 Å)"}, "lowest_mixture_of_other_formulas": [{"formula": "Hf2AuAl3", "space_group": "R-3m", "share_of_atoms": 0.667, "formation_energy_eV_per_atom": -0.591, "structure_is_from": "the Materials Project"}, {"formula": "HfAu", "space_group": "P4/nmm", "share_of_atoms": 0.178, "formation_energy_eV_per_atom": -0.584, "structure_is_from": "the Materials Project"}, {"formula": "Hf4Al3", "space_group": "P6/mmm", "share_of_atoms": 0.156, "formation_energy_eV_per_atom": -0.446, "structure_is_from": "the Materials Project"}], "energy_above_that_mixture_meV_per_atom": 14}, "structure": {"cell": {"a": 6.527, "c": 4.281}, "sites": [["Hf", "4g", 0.163, 0.663, 0], ["Au", "2b", 0, 0, 0.5], ["Al", "4h", 0.3625, 0.8625, 0.5]], "relaxed_in": "r²SCAN", "before_relaxation": {"source": "a calculated one from the Alexandria database", "space_group": "P4/mbm", "cell": {"a": 6.573, "c": 4.291}, "sites": [["Hf", "4g", 0.1631, 0.6631, 0], ["Au", "2b", 0, 0, 0.5], ["Al", "4h", 0.3631, 0.8631, 0.5]]}}, "notes_on_the_results": {"notes": ["The relaxed crystal is itself among the listed phases, one from Alexandria.", "No lower state came from starting with parallel spins.", "Its electrons could fill whole bands, but these overlap the next by at least 1.80 eV."]}, "run_times": {"relaxation_and_ground_state": ["The learned potential PET-MAD, first guess at the structure, which DFT may not use (10 atoms): 12 s on 4 vCPUs (AMD EPYC).", "Our DFT code, r²SCAN single point, 5 runs (10 atoms): from 10 s (180 k-points, light settings) to 20 s (504 k-points) on 4 vCPUs, summing to 76 s.", "Our DFT code, r²SCAN relaxation (10 atoms, 192 k-points, 5 steps): 17 s on 4 vCPUs (AMD EPYC).", "Our DFT code, r²SCAN single point with band energies (10 atoms, 250 k-points, bands at 138 k-points): 11 s on 16 vCPUs (AMD EPYC).", "Our DFT code, r²SCAN single point with density of states (10 atoms, 175 k-points, 1,400-point k-mesh for the density of states): 8 s on 16 vCPUs (AMD EPYC).", "Our DFT code, r²SCAN+SOC single point with density of states (10 atoms, 175 k-points, 1,400-point k-mesh for the density of states): 29 s on 16 vCPUs (AMD EPYC).", "Together these used 20 vCPU-minutes."]}}